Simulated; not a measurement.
{"material": "monolayer phosphorene on NbS₂", "family": "contacts to monolayer semiconductors", "design": {"channel": "phosphorene", "contact": "NbS2", "face": null}, "system": "monolayer phosphorene on NbS₂", "channel": "phosphorene", "contact": "NbS₂", "contact_structure": "2H", "contact_face": "(0001)", "method": "One unstrained sheet on a slab of the contact, relaxed in r²SCAN+rVV10 by our DFT code, with 0.1 eV of Gaussian smearing, from a structure that the learned potential PET-MAD had chosen and relaxed. The free sheet's HSE06 band edges, with spin–orbit shifts from r²SCAN in VASP, are placed by the electrostatic potential at the sheet's innermost atoms. The values are the cells' weighted mean.", "check_against_measurements": {"summary": "Against published spectra of 18 monolayers on clean conductors (such as those of Bruix et al.), hole barriers were 0.20 eV off (root mean square, and 0.64 at worst), and the change from one channel to another 0.13 eV off, while three monolayer transistors' electron barriers (Xing et al. and Liu et al.) were 0.16 to 0.63 eV under the calculated ones. The change from one contact to another is much less sure: in those spectra it was 0.23 eV off, no better than predicting no change (0.20), and in devices, mostly of thicker flakes that were calculated as one sheet, it was 0.34 eV off against 0.42, a gain that rests on one laboratory's series, with only 5 of 14 large calculated changes measured at half their size or more. One more measured contact gave no result, as its relaxation didn't settle. A later comparison, with one spectrum each of MoSSe, WSSe, PtTe₂, phosphorene, arsenene and PbI₂ (such as that of Sakano et al.), was worse: their hole barriers were 0.38 eV off (0.73 for phosphorene), and a change of channel 0.41 eV, against 0.73 for predicting none. Beyond those, only the dichalcogenides of Mo and W, PtSe₂, InSe and GaSe were compared. The other properties, the metallic compounds and most of the other contacts weren't.", "properties": {"electron barrier": {"bar": "missed, with an error of 0.23 eV in a change of contact in spectra, against 0.20 for predicting no change, though it met the bar in devices and, over all the spectra, for a change of channel", "least_change_taken_as_resolved": "0.45 eV"}, "hole barrier": {"bar": "missed, with an error of 0.23 eV in a change of contact in spectra, against 0.20 for predicting no change, though it met the bar in devices and, over all the spectra, for a change of channel", "least_change_taken_as_resolved": "0.45 eV"}}, "failed": {"a barrier's change between two contacts, against spectra": "an error in a change of 0.23 eV, against a bar of 0.40 and 0.20 for predicting no change, though it beat that against devices"}}, "limits": "This is an ideal, clean and static contact to an undoped sheet, unlike a metal that is evaporated straight onto one. The free sheet's edges are moved rigidly, which leaves out the contact's screening of the gap and the mixing of their states. Barriers read from transistors can be far lower. Only pure Fe, Co and Ni have spin, and no charge density wave is looked for, though a contact's free top layer can relax into one. The sheet can shift one thin slab's work function by up to about 0.3 eV.", "definitions": "The electron barrier is the sheet's conduction edge less the Fermi level, and the hole barrier the Fermi level less its valence edge. The spacing is between the two facing planes of atoms. The work of separation parts the two without letting either relax.", "free_sheet": {"structure": "black phosphorus", "lattice_A": [3.287, 4.587], "ionisation_energy_eV": 5.432, "electron_affinity_eV": 3.915}, "values": {"electron_barrier_eV": 1.367, "hole_barrier_eV": 0.15, "work_function_of_slab_underside_eV": 6.255, "vacuum_level_change_on_adding_sheet_eV": -0.952, "rigid_work_of_separation_J_per_m2": 0.348, "spacing_between_outer_planes_A": 3.282}, "cells": [{"contact_thickness": "2 layers", "contact_strains": [0.0259, -0.0315], "area_A2": 105.52, "weight": 1, "values": {"electron_barrier_eV": 1.367, "hole_barrier_eV": 0.15, "work_function_of_slab_underside_eV": 6.255, "vacuum_level_change_on_adding_sheet_eV": -0.952, "rigid_work_of_separation_J_per_m2": 0.348, "spacing_between_outer_planes_A": 3.282}, "largest_force_eV_per_A": 0.025, "structure_from_learned_potential": {"cell_A": [[3.287, 4.587, 0.0], [-16.433, 9.173, 0.0], [0.0, 0.0, 28.689]], "symbols": ["P", "P", "P", "P", "P", "P", "P", "P", "P", "P", "P", "P", "P", "P", "P", "P", "P", "P", "P", "P", "P", "P", "P", "P", "P", "P", "P", "P", "S", "S", "S", "S", "S", "S", "S", "S", "S", "S", "S", "Nb", "Nb", "Nb", "Nb", "Nb", "Nb", "Nb", "Nb", "Nb", "Nb", "Nb", "S", "S", "S", "S", "S", "S", "S", "S", "S", "S", "S", "S", "S", "S", "S", "S", "S", "S", "S", "S", "S", "S", "Nb", "Nb", "Nb", "Nb", "Nb", "Nb", "Nb", "Nb", "Nb", "Nb", "Nb", "S", "S", "S", "S", "S", "S", "S", "S", "S", "S", "S"], "positions_A": [[-19.202, 18.565, 21.689], [-17.552, 20.022, 21.661], [-17.555, 20.851, 19.581], [-19.194, 22.325, 19.573], [-15.906, 18.566, 21.629], [-14.272, 20.039, 21.633], [-14.276, 20.868, 19.554], [-15.924, 22.332, 19.607], [-12.626, 13.991, 21.661], [-10.98, 15.447, 21.64], [-10.988, 16.291, 19.565], [-12.621, 17.767, 19.582], [-12.622, 18.585, 21.662], [-10.978, 20.045, 21.63], [-10.972, 20.87, 19.546], [-12.627, 22.324, 19.546], [-9.345, 13.976, 21.638], [-7.698, 15.434, 21.667], [-7.699, 16.255, 19.589], [-9.328, 17.736, 19.589], [-6.055, 9.4, 21.652], [-4.41, 10.861, 21.675], [-4.402, 11.686, 19.594], [-6.049, 13.149, 19.566], [-6.052, 13.977, 21.646], [-4.414, 15.443, 21.624], [-4.408, 16.271, 19.543], [-6.057, 17.73, 19.557], [0.235, 3.43, 16.308], [-0.069, 0.104, 16.306], [-2.448, 5.527, 16.307], [-2.755, 2.182, 16.311], [-5.142, 7.603, 16.306], [-5.432, 4.268, 16.298], [-7.83, 9.689, 16.315], [-8.132, 6.346, 16.302], [-10.514, 11.781, 16.303], [-10.82, 8.439, 16.309], [-13.499, 10.515, 16.309], [-1.66, 3.735, 14.754], [1.333, 4.983, 14.75], [-4.334, 5.817, 14.748], [-1.353, 7.069, 14.742], [-7.039, 7.905, 14.753], [-7.33, 4.565, 14.747], [-9.714, 9.984, 14.753], [-10.021, 6.648, 14.751], [-12.415, 12.075, 14.755], [-12.707, 8.739, 14.743], [1.042, 1.646, 14.753], [0.236, 3.432, 13.202], [-0.06, 0.1, 13.197], [-2.449, 5.517, 13.189], [-2.746, 2.183, 13.194], [-5.143, 7.603, 13.199], [-5.438, 4.27, 13.191], [-7.83, 9.687, 13.194], [-8.129, 6.352, 13.194], [-10.52, 11.772, 13.2], [-10.812, 8.437, 13.196], [-13.505, 10.526, 13.192], [-0.797, 1.807, 10.12], [2.191, 3.058, 10.12], [-3.486, 3.892, 10.12], [-0.498, 5.142, 10.12], [-6.175, 5.976, 10.12], [-3.187, 7.227, 10.12], [-8.864, 8.061, 10.12], [-5.876, 9.312, 10.12], [-11.553, 10.146, 10.12], [-11.852, 6.81, 10.12], [-14.541, 8.895, 10.12], [-1.594, 3.614, 8.566], [1.394, 4.864, 8.566], [-4.283, 5.698, 8.566], [-1.295, 6.949, 8.566], [-6.972, 7.783, 8.566], [-7.27, 4.448, 8.566], [-9.661, 9.868, 8.566], [-9.96, 6.532, 8.566], [-12.35, 11.953, 8.566], [-12.649, 8.617, 8.566], [1.096, 1.529, 8.566], [-0.797, 1.807, 7.0], [2.191, 3.058, 7.0], [-3.486, 3.892, 7.0], [-0.498, 5.142, 7.0], [-6.175, 5.976, 7.0], [-3.187, 7.227, 7.0], [-8.864, 8.061, 7.0], [-5.876, 9.312, 7.0], [-11.553, 10.146, 7.0], [-11.852, 6.81, 7.0], [-14.541, 8.895, 7.0]]}, "structure_after_dft": {"cell_A": [[3.287, 4.587, 0.0], [-16.433, 9.173, 0.0], [0.0, 0.0, 28.689]], "symbols": ["P", "P", "P", "P", "P", "P", "P", "P", "P", "P", "P", "P", "P", "P", "P", "P", "P", "P", "P", "P", "P", "P", "P", "P", "P", "P", "P", "P", "S", "S", "S", "S", "S", "S", "S", "S", "S", "S", "S", "Nb", "Nb", "Nb", "Nb", "Nb", "Nb", "Nb", "Nb", "Nb", "Nb", "Nb", "S", "S", "S", "S", "S", "S", "S", "S", "S", "S", "S", "S", "S", "S", "S", "S", "S", "S", "S", "S", "S", "S", "Nb", "Nb", "Nb", "Nb", "Nb", "Nb", "Nb", "Nb", "Nb", "Nb", "Nb", "S", "S", "S", "S", "S", "S", "S", "S", "S", "S", "S"], "positions_A": [[-19.199, 18.569, 21.659], [-17.551, 20.031, 21.645], [-17.551, 20.852, 19.545], [-19.187, 22.336, 19.529], [-15.904, 18.571, 21.614], [-14.271, 20.049, 21.617], [-14.275, 20.869, 19.516], [-15.922, 22.338, 19.556], [-12.623, 13.996, 21.638], [-10.974, 15.454, 21.616], [-10.985, 16.296, 19.522], [-12.619, 17.781, 19.535], [-12.618, 18.593, 21.634], [-10.972, 20.058, 21.616], [-10.967, 20.878, 19.511], [-12.626, 22.336, 19.512], [-9.342, 13.975, 21.606], [-7.694, 15.436, 21.645], [-7.698, 16.256, 19.55], [-9.323, 17.744, 19.548], [-6.046, 9.404, 21.628], [-4.403, 10.869, 21.656], [-4.394, 11.693, 19.556], [-6.045, 13.154, 19.524], [-6.047, 13.973, 21.624], [-4.41, 15.446, 21.61], [-4.404, 16.264, 19.507], [-6.054, 17.734, 19.505], [0.291, 3.413, 16.256], [-0.006, 0.101, 16.229], [-2.394, 5.52, 16.262], [-2.689, 2.182, 16.241], [-5.086, 7.606, 16.243], [-5.361, 4.266, 16.239], [-7.772, 9.689, 16.248], [-8.072, 6.334, 16.252], [-10.45, 11.785, 16.227], [-10.765, 8.432, 16.262], [-13.445, 10.509, 16.262], [-1.588, 3.761, 14.691], [1.375, 4.957, 14.684], [-4.281, 5.831, 14.682], [-1.306, 7.044, 14.682], [-6.997, 7.896, 14.69], [-7.255, 4.554, 14.682], [-9.684, 9.97, 14.688], [-9.945, 6.665, 14.691], [-12.37, 12.047, 14.684], [-12.631, 8.763, 14.676], [1.118, 1.667, 14.684], [0.288, 3.417, 13.128], [0.001, 0.098, 13.149], [-2.393, 5.507, 13.124], [-2.682, 2.182, 13.15], [-5.088, 7.603, 13.139], [-5.369, 4.265, 13.135], [-7.768, 9.69, 13.15], [-8.069, 6.338, 13.134], [-10.452, 11.774, 13.147], [-10.754, 8.424, 13.125], [-13.45, 10.512, 13.116], [-0.797, 1.807, 10.21], [2.191, 3.058, 10.21], [-3.486, 3.892, 10.21], [-0.498, 5.142, 10.21], [-6.175, 5.976, 10.21], [-3.187, 7.227, 10.21], [-8.864, 8.061, 10.21], [-5.876, 9.312, 10.21], [-11.553, 10.146, 10.21], [-11.852, 6.81, 10.21], [-14.541, 8.895, 10.21], [-1.594, 3.614, 8.658], [1.394, 4.864, 8.658], [-4.283, 5.698, 8.658], [-1.295, 6.949, 8.658], [-6.972, 7.783, 8.658], [-7.27, 4.448, 8.658], [-9.661, 9.868, 8.658], [-9.96, 6.532, 8.658], [-12.35, 11.953, 8.658], [-12.649, 8.617, 8.658], [1.096, 1.529, 8.658], [-0.797, 1.807, 7.095], [2.191, 3.058, 7.095], [-3.486, 3.892, 7.095], [-0.498, 5.142, 7.095], [-6.175, 5.976, 7.095], [-3.187, 7.227, 7.095], [-8.864, 8.061, 7.095], [-5.876, 9.312, 7.095], [-11.553, 10.146, 7.095], [-11.852, 6.81, 7.095], [-14.541, 8.895, 7.095]]}}], "notes_on_the_results": {"notes": ["in the slab's own method the sheet's valence edge lies at +0.09 eV from the Fermi level, so with 0.1 eV of smearing holes enter that band and hold the Fermi level there; the hole barrier uses HSE06's edge with its spin–orbit shift, which lies at −0.24 eV from that one"]}, "run_times": ["starting structure from the learned potential PET-MAD (94 atoms): 42 s on 16 vCPUs (AMD EPYC).", "r²SCAN+rVV10 relaxation in our DFT code (94 atoms): 2,054 s on 16 vCPUs (Intel Xeon).", "r²SCAN+rVV10 single point in our DFT code (94 atoms): 88 s on 60 vCPUs (Intel Xeon).", "r²SCAN+rVV10 single points on the whole and its two parts in our DFT code (94 atoms): 129 s on 16 vCPUs (AMD EPYC)."]}